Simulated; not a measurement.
{"formula": "C18H24K2O8S2", "space_group": "P-1", "property": "band gap under pressure", "method": {"name": "r²SCAN+rVV10, from cells of slightly less and more volume with the shape and atoms relaxed, at 0 K", "program": "dft", "known_error": "In our tests of r²SCAN on nine mostly stiff crystals without moments, the gap's dE/d ln V was on average 1.0 eV from the measured one and its dE/dP 7 meV per GPa, though a soft crystal's error per GPa can be many times that."}, "notes": ["The remaining notes are on the crystal's structure and ground state.", "The gap in r²SCAN+rVV10 is typically 20 to 30% too narrow, by our tests."], "caution": "Some of these results are doubtful; see the notes after them.", "structure": {"cell": {"a": 5.553, "b": 6.582, "c": 14.994, "alpha": 82.24, "beta": 81.72, "gamma": 74.7}, "sites": [["K", "2i", 0.1575, 0.2075, 0.4915], ["H", "2i", 0.0628, 0.4457, 0.2459], ["H", "2i", 0.024, 0.6665, 0.0884], ["H", "2i", 0.0977, 0.9478, 0.3143], ["H", "2i", 0.2461, 0.2698, 0.1057], ["H", "2i", 0.2601, 0.0286, 0.0063], ["H", "2i", 0.2457, 0.6562, 0.9926], ["H", "2i", 0.2794, 0.7699, 0.3672], ["H", "2i", 0.2982, 0.0999, 0.8424], ["H", "2i", 0.3466, 0.7321, 0.1802], ["H", "2i", 0.4509, 0.4892, 0.1333], ["H", "2i", 0.4834, 0.9243, 0.7059], ["H", "2i", 0.4355, 0.2935, 0.9186], ["C", "2i", 0.0133, 0.9254, 0.8792], ["C", "2i", 0.0183, 0.6701, 0.7755], ["C", "2i", 0.0848, 0.2289, 0.1468], ["C", "2i", 0.0958, 0.9688, 0.0356], ["C", "2i", 0.1844, 0.7277, 0.0564], ["C", "2i", 0.2193, 0.9786, 0.8248], ["C", "2i", 0.2242, 0.7244, 0.7234], ["C", "2i", 0.3253, 0.8793, 0.7476], ["C", "2i", 0.397, 0.6604, 0.1163], ["O", "2i", 0.191, 0.9201, 0.3659], ["O", "2i", 0.2045, 0.4685, 0.6087], ["O", "2i", 0.337, 0.7913, 0.5511], ["O", "2i", 0.3813, 0.4943, 0.3674], ["S", "2i", 0.3554, 0.611, 0.6211]], "relaxed_in": "r²SCAN+rVV10", "starting_structure": "a measured one from the Crystallography Open Database"}, "values": {"gap_slope_with_pressure_meV_per_GPa": -30.7, "gap_slope_with_log_volume_eV": 0.48, "least_direct_gap_slope_with_log_volume_eV": 0.69, "hydrostatic_bulk_modulus_GPa": 15.7}, "ground_state": {"method": "r²SCAN+rVV10", "program": "dft", "energy_above_hull_meV_per_atom": 119, "band_gap_eV": 4.31, "magnetic_order": "none"}, "notes_on_the_results": {"notes": ["With 2% less and more volume (steps of 0.02 in ln V), and the shape and atoms relaxed, the pressure changes by +0.34 and −0.29 GPa, which is a bulk modulus of 15.7 GPa. Each 1% of volume changes a by 0.50%, b by 0.19% and c by 0.25%, and the angles too.", "The r²SCAN+rVV10 gap changes by −10 meV when squeezed and by +10 meV when stretched, so dE/d ln V is 0.48 eV and dE/dP is −30.7 meV per GPa.", "The least direct gap changes by −14 meV when squeezed and by +13 meV when stretched, so its dE/d ln V is 0.69 eV and its dE/dP is −44.0 meV per GPa.", "A slope of under 1 eV in the volume is within the method's error, so even its sign is unsure.", "The remaining notes are on the crystal's structure and ground state.", "Its volume ends 8% smaller than in the measured structure from which it began."]}, "run_times": {"this_property": ["r²SCAN+rVV10 relaxation in a fixed cell, 11 runs (54 atoms, 84 k-points): from 36 s (4 steps) to 2.0 min (11 steps) on 16 vCPUs (AMD EPYC), summing to 13 min.", "r²SCAN+rVV10 single point with band energies, 3 runs (54 atoms, 24 k-points, bands at 55 k-points): 19 to 21 s each on 16 vCPUs (AMD EPYC), summing to 60 s.", "Together these used 3.7 vCPU-hours."]}}